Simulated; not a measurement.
{"formula": "Sc4AlSnN", "space_group": "Cmcm", "property": "orbital make-up of the electronic states", "method": {"name": "r²SCAN, with Löwdin's projections of the states", "program": "our DFT code", "known_error": "In our tests on 61 crystals, our DFT code and VASP agreed within 0.05 eV on a centre and 1 point on a share nine times in ten, but another choice of orbitals often changes a share by 10 to 60% of itself, and typically moves a centre by 0.1 eV, or by 0.3 for an early metal's d and 0.7 for a metal's p."}, "notes": ["Our DFT code projects the states on free atoms' orbitals, made orthogonal by Löwdin's method, and our own script averages over energy, so counts and shares are approximate.", "A shell's centre is the mean energy of the middle 80% of its filled states, over all its element's atoms, and its marks are the means around their 10% and 90% points. Its count includes its share of the bonds, so a formally empty shell has one too.", "What a shell has below the lowest energy that is counted, as in the 2s bands of N, O and F, is left out, so its count can be short.", "Energies are from the Fermi level, and states are counted down to −12 eV, or −17 for Sn 5s. A shell may have gaps between its marks, so its centre is a mean and needn't be a level. Weight in a distant band can pull a mark far out, and the centre too.", "Densities of states are of both spins, and are converged to about 5%, except beside narrow peaks and in dips. Those at the Fermi level are averaged over about 0.1 eV, so beside a steep edge they take in its tail.", "The rest of the states lies in shells that aren't named, such as most elements' outer s, or in no orbital, as between the atoms. Most metals' empty p shells aren't projected on, so their neighbours' counts and shares take in part of that weight.", "The d shell of Sc is wide enough to take in part of the neighbours' states, so its weight in the filled states and at the Fermi level can be too high.", "These states are calculated without spin–orbit coupling, which would split Sn 5p."], "caution": "The crystal's structure or ground state is in some doubt; see the notes after the results.", "structure": {"cell": {"a": 6.139, "b": 14.897, "c": 6.14}, "sites": [["Sc", "4c", 0, 0.093, 0.25], ["Sc", "4c", 0, 0.4044, 0.25], ["Sc", "8d", 0.25, 0.25, 0], ["Al", "4c", 0, 0.8892, 0.25], ["Sn", "4c", 0, 0.6057, 0.25], ["N", "4c", 0, 0.2496, 0.25]], "relaxed_in": "r²SCAN", "starting_structure": "a calculated one from the Alexandria database"}, "values": {"filled_shells": {"Sc 3d": {"electrons_per_atom": 1.7, "centre_eV": -2.2, "lower_mark_eV": -5.3, "upper_mark_eV": -0.7}, "Al 3p": {"electrons_per_atom": 2.8, "centre_eV": -1.47, "lower_mark_eV": -3.5, "upper_mark_eV": -0.6}, "Sn 5s": {"electrons_per_atom": 1.4, "centre_eV": -7.77, "lower_mark_eV": -8.3, "upper_mark_eV": -5.3}, "Sn 5p": {"electrons_per_atom": 3.4, "centre_eV": -2.24, "lower_mark_eV": -3.9, "upper_mark_eV": -1.1}, "N 2p": {"electrons_per_atom": 4.2, "centre_eV": -4.45, "lower_mark_eV": -5.5, "upper_mark_eV": -3.2}}, "states_at_the_fermi_level_per_eV_per_atom": 0.083, "mean_states_per_eV_per_atom_in_ranges_from_the_fermi_level": {"−1.5 to 0 eV": 0.57, "−0.3 to 0 eV": 0.071, "0 to 0.3 eV": 0.49, "0 to 1.5 eV": 0.77}, "shares_at_the_fermi_level_percent": {"Sc 3d": 85, "Al 3p": 7, "Sn 5p": 2, "the rest": 5}, "states_at_the_fermi_level_per_eV_per_atom_of_its_element": {"Sc 3d": 0.12, "Al 3p": 0.043, "Sn 5s": 0.001, "Sn 5p": 0.013, "N 2p": 0.002}}, "ground_state": {"method": "r²SCAN", "program": "our DFT code", "energy_above_hull_meV_per_atom": 88, "magnetic_order": "none"}, "notes_on_the_results": {"notes": ["Within 1.5 eV of the Fermi level the density of states, per eV and atom and averaged over about 0.1 eV, is highest (1.55) at the upper end of that range. Within 1.5 eV of the Fermi level it is lowest (0.064) at −0.05 eV.", "The remaining notes are on the crystal's structure and ground state.", "The ground state's bands, in r²SCAN, touch or overlap only slightly, and that functional can close a real gap."]}, "run_times": {"this_property": ["Our DFT code, r²SCAN single point with density of states (14 atoms, 6×6×6 k-mesh, 1,584-point k-mesh for the density of states): 28 s on 16 vCPUs (AMD EPYC)."]}}